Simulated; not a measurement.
{"formula": "HfNbMnFe", "space_group": "P4mm", "property": "altermagnetism and spin splitting", "method": {"name": "r²SCAN", "program": "dft", "known_error": "Its classing of a given order agreed with a second analysis for all 137 antiferromagnets in our tests, so it is as sure as the calculated order and structure."}, "notes": ["The values leave out spin–orbit coupling.", "The remaining notes are on the crystal's structure and ground state.", "r²SCAN puts the magnetic metals Cr, Fe and Co too low in energy beside many of their compounds, so one that has been made can seem unstable, most of all where that element is among its competing phases.", "r²SCAN can give a metal moments that are too large, or that the real one lacks, and can choose the wrong order."], "values": {"is_altermagnet": false, "largest_spin_moment_within_a_sphere_μB": 1.23}, "structure": {"cell": {"a": 3.101, "c": 6.18}, "sites": [["Hf", "1a", 0, 0, 0], ["Nb", "1a", 0, 0, 0.4971], ["Mn", "1b", 0.5, 0.5, 0.2625], ["Fe", "1b", 0.5, 0.5, 0.7392]], "relaxed_in": "r²SCAN", "starting_structure": "a calculated one from the Alexandria database"}, "ground_state": {"method": "r²SCAN", "program": "dft", "energy_above_hull_meV_per_atom": 144, "magnetic_order": "antiferromagnetic"}, "notes_on_the_results": {"notes": ["In the calculated order, spins are parallel out to 4.39 Å, and opposed in all of the Fe–Fe pairs at 6.18 Å and in none at 6.20 Å. The real crystal's pattern can be another.", "It isn't an altermagnet, since a translation takes one spin's atoms to the other's, which makes the two spins' bands the same at every k-point. None of the orders that were searched is one."]}}